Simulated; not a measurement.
{"material": "amorphous Zr₀.₆Zn₀.₄O₁.₆ on 4H-SiC", "family": "amorphous insulators on GaN and silicon carbide", "design": {"channel": "4H-SiC", "host": "Zr", "guest": "Zn", "share": 0.4, "nitrogen": 0}, "what": "one periodic stack of amorphous Zr₀.₆Zn₀.₄O₁.₆ and 4H-SiC(0001), with two interfaces", "formula": "Zn16Zr24C120H24O76Si120", "method": "Quenched from the melt with the learned potential PET-MAD, and partly relaxed in r²SCAN with the channel's inner planes held. The barriers use this stack's line-up, HSE06 edges for the channel, and dielectric-dependent PBE0 edges for the vibrating glass. The channel is two mirrored halves, whose backs are capped with hydrogen and face each other across a gap.", "check_against_measurements": {"summary": "Barriers for holes were compared with 18 photoemission values from three groups, mostly of simple oxides on GaN. A change of insulator within one group's values was 0.63 eV off, against 1.03 eV for predicting no change, but among the metal oxides alone it was hardly better than predicting no change. Barriers for electrons failed the same check (1.6 eV off, no better than no change), and oxynitrides, the interface's own dipole and the other properties are unchecked.", "properties": {"barrier for holes": {"bar": "missed, with an error in a change of 0.63 eV, where 0.5 was allowed and predicting no change gives 1.03", "least_change_taken_as_resolved": "0.65 eV"}}, "failed": {"barrier for electrons": "an error in a change of 1.63 eV, against a bar of 0.50 and 1.60 for predicting no change"}}, "known_limit": "Against 12 measured cases on GaN and SiC, ten of this method's conduction edges were within about 0.8 eV, as often high as low. MgO's was about 3 eV too low, and that of an oxide of Al and Ti 1.5 eV too high. So a change in the barrier for electrons between insulators was no better than predicting none.", "caveats": ["By our own rule, a cell is partly crystallised if its cations' strongest Bragg peak is over half a perfect crystal's. Glassy ones have 0.15 to 0.4 of it, and some lie between.", "The hybrid's gaps of these glasses can miss those of real films by about 2 eV either way. Silica's is 9.9 eV against a measured 8.9 (Afanas'ev and Stesmans, 2000), and MgO's barriers on GaN are 2.3 eV for holes and 0.1 for electrons, against a measured 1.2 and 2.8 (Supardan and colleagues, 2019)."], "quench_ps": 13.8, "partly_crystallised": false, "strongest_bragg_peak_of_the_cations": 0.288, "barriers_ev": {"electrons": -0.099, "holes": 2.248}, "r2scan_gap_at_one_k_point_ev": 2.133, "largest_force_left_ev_angstrom": 0.189, "structure_from_learned_potential": {"lattice_angstrom": [[9.228, 5.328, 0.0], [-9.228, 5.328, 0.0], [0.0, 0.0, 46.013]], "sites_fractional": [["Si", 0.0003, 0.5066, 0.5948], ["Si", 0.1663, 0.8419, 0.5978], ["Si", 0.9954, 0.0037, 0.596], ["Si", 0.1654, 0.3403, 0.5959], ["Si", 0.3307, 0.671, 0.5951], ["Si", 0.3362, 0.1717, 0.597], ["Si", 0.4976, 0.5024, 0.5955], ["Si", 0.6643, 0.8368, 0.5948], ["Si", 0.4995, 0.005, 0.5952], ["Si", 0.6666, 0.3381, 0.595], ["Si", 0.8318, 0.6729, 0.5951], ["Si", 0.8332, 0.1715, 0.5951], ["C", 0.166, 0.6735, 0.5821], ["C", 0.3334, 0.0053, 0.5824], ["C", 0.1665, 0.1711, 0.5837], ["C", 0.3316, 0.5042, 0.5818], ["C", 0.4981, 0.8369, 0.5819], ["C", 0.4995, 0.3366, 0.5818], ["C", 0.6644, 0.6696, 0.5818], ["C", 0.8311, 0.0033, 0.5814], ["C", 0.6663, 0.1709, 0.5818], ["C", 0.833, 0.5055, 0.582], ["C", 0.9989, 0.8388, 0.5823], ["C", 0.0001, 0.3389, 0.5816], ["Si", 0.1666, 0.6682, 0.5411], ["Si", 0.3331, 0.001, 0.5414], ["Si", 0.1668, 0.1673, 0.5416], ["Si", 0.3328, 0.5005, 0.5409], ["Si", 0.4995, 0.8339, 0.5408], ["Si", 0.4996, 0.3333, 0.541], ["Si", 0.6663, 0.667, 0.5408], ["Si", 0.833, 0.0003, 0.5408], ["Si", 0.6664, 0.1672, 0.5409], ["Si", 0.8333, 0.501, 0.5409], ["Si", 0.0001, 0.8344, 0.5413], ["Si", 0.0003, 0.3343, 0.5408], ["C", 0.1667, 0.5, 0.5273], ["C", 0.3333, 0.8333, 0.5273], ["C", 0.1667, 1.0, 0.5273], ["C", 0.3333, 0.3333, 0.5273], ["C", 0.5, 0.6667, 0.5273], ["C", 0.5, 0.1667, 0.5273], ["C", 0.6667, 0.5, 0.5273], ["C", 0.8333, 0.8333, 0.5273], ["C", 0.6667, 1.0, 0.5273], ["C", 0.8333, 0.3333, 0.5273], ["C", 0.0, 0.6667, 0.5273], ["C", 0.0, 0.1667, 0.5273], ["Si", 0.1667, 0.5, 0.4861], ["Si", 0.3333, 0.8333, 0.4861], ["Si", 0.1667, 1.0, 0.4861], ["Si", 0.3333, 0.3333, 0.4861], ["Si", 0.5, 0.6667, 0.4861], ["Si", 0.5, 0.1667, 0.4861], ["Si", 0.6667, 0.5, 0.4861], ["Si", 0.8333, 0.8333, 0.4861], ["Si", 0.6667, 1.0, 0.4861], ["Si", 0.8333, 0.3333, 0.4861], ["Si", 0.0, 0.6667, 0.4861], ["Si", 0.0, 0.1667, 0.4861], ["C", 0.1667, 0.6667, 0.4724], ["C", 0.3333, 0.0, 0.4724], ["C", 0.1667, 0.1667, 0.4724], ["C", 0.3333, 0.5, 0.4724], ["C", 0.5, 0.8333, 0.4724], ["C", 0.5, 0.3333, 0.4724], ["C", 0.6667, 0.6667, 0.4724], ["C", 0.8333, 0.0, 0.4724], ["C", 0.6667, 0.1667, 0.4724], ["C", 0.8333, 0.5, 0.4724], ["C", 0.0, 0.8333, 0.4724], ["C", 0.0, 0.3333, 0.4724], ["Si", 0.1667, 0.6667, 0.4314], ["Si", 0.3333, 0.0, 0.4314], ["Si", 0.1667, 0.1667, 0.4314], ["Si", 0.3333, 0.5, 0.4314], ["Si", 0.5, 0.8333, 0.4314], ["Si", 0.5, 0.3333, 0.4314], ["Si", 0.6667, 0.6667, 0.4314], ["Si", 0.8333, 0.0, 0.4314], ["Si", 0.6667, 0.1667, 0.4314], ["Si", 0.8333, 0.5, 0.4314], ["Si", 0.0, 0.8333, 0.4314], ["Si", 0.0, 0.3333, 0.4314], ["C", 1.0, 0.5, 0.4179], ["C", 0.1667, 0.8333, 0.4179], ["C", 0.0, 0.0, 0.4179], ["C", 0.1667, 0.3333, 0.4179], ["C", 0.3333, 0.6667, 0.4179], ["C", 0.3333, 0.1667, 0.4179], ["C", 0.5, 0.5, 0.4179], ["C", 0.6667, 0.8333, 0.4179], ["C", 0.5, 1.0, 0.4179], ["C", 0.6667, 0.3333, 0.4179], ["C", 0.8333, 0.6667, 0.4179], ["C", 0.8333, 0.1667, 0.4179], ["Si", 1.0, 0.5, 0.3767], ["Si", 0.1667, 0.8333, 0.3767], ["Si", 0.0, 0.0, 0.3767], ["Si", 0.1667, 0.3333, 0.3767], ["Si", 0.3333, 0.6667, 0.3767], ["Si", 0.3333, 0.1667, 0.3767], ["Si", 0.5, 0.5, 0.3767], ["Si", 0.6667, 0.8333, 0.3767], ["Si", 0.5, 1.0, 0.3767], ["Si", 0.6667, 0.3333, 0.3767], ["Si", 0.8333, 0.6667, 0.3767], ["Si", 0.8333, 0.1667, 0.3767], ["C", 0.1667, 0.6667, 0.363], ["C", 0.3333, 0.0, 0.363], ["C", 0.1667, 0.1667, 0.363], ["C", 0.3333, 0.5, 0.363], ["C", 0.5, 0.8333, 0.363], ["C", 0.5, 0.3333, 0.363], ["C", 0.6667, 0.6667, 0.363], ["C", 0.8333, 0.0, 0.363], ["C", 0.6667, 0.1667, 0.363], ["C", 0.8333, 0.5, 0.363], ["C", 0.0, 0.8333, 0.363], ["C", 0.0, 0.3333, 0.363], ["H", 0.1667, 0.6667, 0.3397], ["H", 0.3333, 0.0, 0.3397], ["H", 0.1667, 0.1667, 0.3397], ["H", 0.3333, 0.5, 0.3397], ["H", 0.5, 0.8333, 0.3397], ["H", 0.5, 0.3333, 0.3397], ["H", 0.6667, 0.6667, 0.3397], ["H", 0.8333, 0.0, 0.3397], ["H", 0.6667, 0.1667, 0.3397], ["H", 0.8333, 0.5, 0.3397], ["H", 0.0, 0.8333, 0.3397], ["H", 0.0, 0.3333, 0.3397], ["Si", 0.001, 0.501, 0.001], ["Si", 0.1667, 0.8306, 0.0003], ["Si", 0.0009, 0.9996, 1.0], ["Si", 0.1646, 0.3336, 0.0003], ["Si", 0.3366, 0.6682, 0.9996], ["Si", 0.3303, 0.167, 0.9989], ["Si", 0.4981, 0.4973, 0.0], ["Si", 0.6637, 0.8292, 0.9988], ["Si", 0.5022, 0.0003, 0.9992], ["Si", 0.6648, 0.3332, 0.0007], ["Si", 0.8321, 0.667, 0.0006], ["Si", 0.832, 0.1655, 0.0002], ["C", 0.1684, 0.6657, 0.0138], ["C", 0.3338, 0.0003, 0.0123], ["C", 0.165, 0.1664, 0.0139], ["C", 0.3327, 0.4999, 0.0133], ["C", 0.5014, 0.8337, 0.0136], ["C", 0.4978, 0.3312, 0.0135], ["C", 0.6653, 0.6655, 0.0137], ["C", 0.8317, 0.9974, 0.0123], ["C", 0.6663, 0.1667, 0.0138], ["C", 0.8333, 0.5008, 0.0138], ["C", 0.0002, 0.8331, 0.0137], ["C", 0.9981, 0.3328, 0.014], ["Si", 0.1672, 0.6665, 0.0548], ["Si", 0.3336, 0.0003, 0.0541], ["Si", 0.1664, 0.1665, 0.0547], ["Si", 0.3333, 0.5001, 0.0545], ["Si", 0.5004, 0.8334, 0.0545], ["Si", 0.4993, 0.3327, 0.0546], ["Si", 0.6663, 0.6667, 0.0547], ["Si", 0.8328, 0.9993, 0.0542], ["Si", 0.6664, 0.1665, 0.0547], ["Si", 0.8333, 0.5002, 0.0548], ["Si", 0.0001, 0.8335, 0.0547], ["Si", 0.9996, 0.3332, 0.0549], ["C", 0.1667, 0.5, 0.0683], ["C", 0.3333, 0.8333, 0.0683], ["C", 0.1667, 1.0, 0.0683], ["C", 0.3333, 0.3333, 0.0683], ["C", 0.5, 0.6667, 0.0683], ["C", 0.5, 0.1667, 0.0683], ["C", 0.6667, 0.5, 0.0683], ["C", 0.8333, 0.8333, 0.0683], ["C", 0.6667, 1.0, 0.0683], ["C", 0.8333, 0.3333, 0.0683], ["C", 0.0, 0.6667, 0.0683], ["C", 0.0, 0.1667, 0.0683], ["Si", 0.1667, 0.5, 0.1094], ["Si", 0.3333, 0.8333, 0.1094], ["Si", 0.1667, 1.0, 0.1094], ["Si", 0.3333, 0.3333, 0.1094], ["Si", 0.5, 0.6667, 0.1094], ["Si", 0.5, 0.1667, 0.1094], ["Si", 0.6667, 0.5, 0.1094], ["Si", 0.8333, 0.8333, 0.1094], ["Si", 0.6667, 1.0, 0.1094], ["Si", 0.8333, 0.3333, 0.1094], ["Si", 0.0, 0.6667, 0.1094], ["Si", 0.0, 0.1667, 0.1094], ["C", 0.1667, 0.6667, 0.1231], ["C", 0.3333, 0.0, 0.1231], ["C", 0.1667, 0.1667, 0.1231], ["C", 0.3333, 0.5, 0.1231], ["C", 0.5, 0.8333, 0.1231], ["C", 0.5, 0.3333, 0.1231], ["C", 0.6667, 0.6667, 0.1231], ["C", 0.8333, 0.0, 0.1231], ["C", 0.6667, 0.1667, 0.1231], ["C", 0.8333, 0.5, 0.1231], ["C", 0.0, 0.8333, 0.1231], ["C", 0.0, 0.3333, 0.1231], ["Si", 0.1667, 0.6667, 0.1642], ["Si", 0.3333, 0.0, 0.1642], ["Si", 0.1667, 0.1667, 0.1642], ["Si", 0.3333, 0.5, 0.1642], ["Si", 0.5, 0.8333, 0.1642], ["Si", 0.5, 0.3333, 0.1642], ["Si", 0.6667, 0.6667, 0.1642], ["Si", 0.8333, 0.0, 0.1642], ["Si", 0.6667, 0.1667, 0.1642], ["Si", 0.8333, 0.5, 0.1642], ["Si", 0.0, 0.8333, 0.1642], ["Si", 0.0, 0.3333, 0.1642], ["C", 1.0, 0.5, 0.1777], ["C", 0.1667, 0.8333, 0.1777], ["C", 0.0, 0.0, 0.1777], ["C", 0.1667, 0.3333, 0.1777], ["C", 0.3333, 0.6667, 0.1777], ["C", 0.3333, 0.1667, 0.1777], ["C", 0.5, 0.5, 0.1777], ["C", 0.6667, 0.8333, 0.1777], ["C", 0.5, 1.0, 0.1777], ["C", 0.6667, 0.3333, 0.1777], ["C", 0.8333, 0.6667, 0.1777], ["C", 0.8333, 0.1667, 0.1777], ["Si", 1.0, 0.5, 0.2189], ["Si", 0.1667, 0.8333, 0.2189], ["Si", 0.0, 0.0, 0.2189], ["Si", 0.1667, 0.3333, 0.2189], ["Si", 0.3333, 0.6667, 0.2189], ["Si", 0.3333, 0.1667, 0.2189], ["Si", 0.5, 0.5, 0.2189], ["Si", 0.6667, 0.8333, 0.2189], ["Si", 0.5, 1.0, 0.2189], ["Si", 0.6667, 0.3333, 0.2189], ["Si", 0.8333, 0.6667, 0.2189], ["Si", 0.8333, 0.1667, 0.2189], ["C", 0.1667, 0.6667, 0.2326], ["C", 0.3333, 0.0, 0.2326], ["C", 0.1667, 0.1667, 0.2326], ["C", 0.3333, 0.5, 0.2326], ["C", 0.5, 0.8333, 0.2326], ["C", 0.5, 0.3333, 0.2326], ["C", 0.6667, 0.6667, 0.2326], ["C", 0.8333, 0.0, 0.2326], ["C", 0.6667, 0.1667, 0.2326], ["C", 0.8333, 0.5, 0.2326], ["C", 0.0, 0.8333, 0.2326], ["C", 0.0, 0.3333, 0.2326], ["H", 0.1667, 0.6667, 0.2558], ["H", 0.3333, 0.0, 0.2558], ["H", 0.1667, 0.1667, 0.2558], ["H", 0.3333, 0.5, 0.2558], ["H", 0.5, 0.8333, 0.2558], ["H", 0.5, 0.3333, 0.2558], ["H", 0.6667, 0.6667, 0.2558], ["H", 0.8333, 0.0, 0.2558], ["H", 0.6667, 0.1667, 0.2558], ["H", 0.8333, 0.5, 0.2558], ["H", 0.0, 0.8333, 0.2558], ["H", 0.0, 0.3333, 0.2558], ["Zn", 0.1936, 0.2296, 0.7708], ["Zr", 0.6723, 0.0315, 0.7129], ["O", 0.6505, 0.813, 0.9626], ["Zr", 0.8158, 0.8274, 0.6599], ["O", 0.0002, 0.3597, 0.6806], ["Zr", 0.6458, 0.6341, 0.9359], ["O", 0.8099, 0.0076, 0.6822], ["O", 0.9946, 0.1124, 0.7714], ["Zr", 0.3077, 0.8465, 0.7156], ["Zr", 0.2334, 0.0797, 0.872], ["O", 0.4822, 0.8382, 0.6922], ["O", 0.8297, 0.5255, 0.6909], ["O", 0.6349, 0.3714, 0.7412], ["O", 0.9163, 0.6115, 0.7969], ["O", 0.5638, 0.6676, 0.8225], ["O", 0.9846, 0.8609, 0.6829], ["Zn", 0.9949, 0.7183, 0.7059], ["O", 0.6599, 0.8342, 0.6305], ["O", 0.1582, 0.6885, 0.6881], ["O", 0.6437, 0.4918, 0.9043], ["Zn", 0.3488, 0.57, 0.7564], ["O", 0.6559, 0.6787, 0.6847], ["O", 0.3115, 0.4309, 0.7866], ["O", 0.274, 0.2858, 0.9015], ["Zr", 0.0132, 0.8278, 0.937], ["O", 0.1322, 0.8252, 0.7405], ["O", 0.3445, 0.6806, 0.9641], ["O", 0.835, 0.7676, 0.9118], ["O", 0.4404, 0.2276, 0.8616], ["O", 0.7772, 0.2896, 0.9024], ["Zr", 0.9702, 0.4758, 0.829], ["O", 0.8281, 0.7071, 0.7385], ["Zr", 0.7456, 0.6352, 0.8172], ["Zr", 0.8276, 0.331, 0.9433], ["Zn", 0.4979, 0.8409, 0.6496], ["O", 0.9989, 0.4989, 0.9647], ["O", 0.6744, 0.3378, 0.965], ["O", 0.0193, 0.6727, 0.9113], ["O", 0.8502, 0.8421, 0.7985], ["O", 0.169, 0.5333, 0.8507], ["Zn", 0.1727, 0.9912, 0.6611], ["O", 0.1377, 0.004, 0.9124], ["O", 0.1669, 0.8544, 0.6324], ["O", 0.1633, 0.35, 0.6322], ["O", 0.1022, 0.1055, 0.8463], ["Zr", 0.084, 0.6524, 0.7669], ["O", 0.156, 0.3275, 0.9649], ["Zn", 0.4768, 0.6567, 0.7011], ["O", 0.6367, 0.9596, 0.8992], ["Zr", 0.6706, 0.5422, 0.7139], ["O", 0.8304, 0.6759, 0.9646], ["O", 0.6347, 0.1864, 0.6914], ["O", 0.7031, 0.9042, 0.7438], ["O", 0.8259, 0.6761, 0.6311], ["Zr", 0.2162, 0.7205, 0.8766], ["O", 0.5049, 0.0059, 0.631], ["O", 0.0023, 0.5148, 0.6307], ["Zr", 0.8656, 0.8936, 0.7565], ["Zr", 0.1619, 0.5452, 0.6615], ["Zr", 0.6096, 0.7935, 0.8668], ["O", 0.3146, 0.1736, 0.9637], ["O", 0.1617, 0.1787, 0.6748], ["Zr", 0.4615, 0.1854, 0.7194], ["O", 0.3375, 0.2137, 0.7505], ["O", 0.1546, 0.5729, 0.7998], ["O", 0.3139, 0.507, 0.6808], ["O", 0.347, 0.4435, 0.8552], ["O", 0.9927, 0.1918, 0.9061], ["O", 0.2826, 0.6914, 0.7464], ["O", 0.6731, 0.3433, 0.6307], ["O", 0.9771, 0.003, 0.6319], ["O", 0.8246, 0.2027, 0.7332], ["Zn", 0.1719, 0.6343, 0.9405], ["O", 0.8392, 0.3168, 0.7981], ["Zn", 0.4793, 0.4044, 0.7666], ["O", 0.5019, 0.5589, 0.7368], ["O", 0.4929, 0.3563, 0.6912], ["Zn", 0.9235, 0.9912, 0.829], ["Zn", 0.5702, 0.3194, 0.8327], ["O", 0.5352, 0.6893, 0.9076], ["Zr", 0.167, 0.1848, 0.9386], ["O", 0.3184, 0.0217, 0.6933], ["Zn", 0.8642, 0.3701, 0.7085], ["Zr", 0.9805, 0.1806, 0.661], ["Zr", 0.8424, 0.6133, 0.8833], ["Zn", 0.7722, 0.4147, 0.7723], ["O", 0.948, 0.2977, 0.8545], ["O", 0.4136, 0.7545, 0.8538], ["O", 0.0124, 0.6449, 0.8564], ["Zr", 0.5041, 0.8527, 0.9346], ["O", 0.5148, 0.9964, 0.9639], ["O", 0.4832, 0.4903, 0.6305], ["O", 0.163, 0.517, 0.9059], ["O", 0.4881, 0.0175, 0.7357], ["O", 0.3273, 0.6742, 0.631], ["Zr", 0.1484, 0.37, 0.8797], ["Zn", 0.4657, 0.4001, 0.8836], ["Zr", 0.3496, 0.3522, 0.661], ["O", 0.8304, 0.1732, 0.9644], ["O", 0.0095, 0.9978, 0.9637], ["Zr", 0.8166, 0.142, 0.8835], ["O", 0.7646, 0.986, 0.85], ["O", 0.3245, 0.808, 0.9141], ["Zr", 0.3421, 0.5692, 0.8242], ["O", 0.154, 0.8125, 0.965], ["O", 0.3494, 0.1816, 0.6331], ["O", 0.9514, 0.4954, 0.7434], ["O", 0.5049, 0.4991, 0.9648], ["O", 0.7595, 0.4715, 0.8452], ["Zn", 0.5485, 0.1748, 0.6538], ["O", 0.8458, 0.1774, 0.63], ["Zn", 0.8307, 0.5094, 0.6493], ["O", 0.7745, 0.7261, 0.8572], ["O", 0.6055, 0.4337, 0.7984], ["O", 0.241, 0.9079, 0.862], ["Zn", 0.8921, 0.2196, 0.7716]]}, "structure_after_r2scan": {"lattice_angstrom": [[9.228, 5.328, 0.0], [-9.228, 5.328, 0.0], [0.0, 0.0, 46.013]], "sites_fractional": [["Si", 0.0019, 0.5039, 0.5949], ["Si", 0.167, 0.8384, 0.5975], ["Si", 0.9966, 0.0017, 0.5954], ["Si", 0.1661, 0.3363, 0.5955], ["Si", 0.3314, 0.6679, 0.5949], ["Si", 0.3337, 0.1684, 0.5963], ["Si", 0.4983, 0.5, 0.5955], ["Si", 0.6655, 0.834, 0.5951], ["Si", 0.4995, 0.0017, 0.5955], ["Si", 0.6669, 0.3363, 0.5952], ["Si", 0.833, 0.6705, 0.5946], ["Si", 0.8325, 0.1688, 0.5954], ["C", 0.1667, 0.6707, 0.5821], ["C", 0.3337, 0.0026, 0.5825], ["C", 0.1657, 0.1684, 0.5828], ["C", 0.3321, 0.5014, 0.5819], ["C", 0.499, 0.8344, 0.5821], ["C", 0.4997, 0.3344, 0.5819], ["C", 0.6651, 0.6674, 0.5818], ["C", 0.8313, 0.0017, 0.5817], ["C", 0.6663, 0.1688, 0.582], ["C", 0.8341, 0.5032, 0.582], ["C", 0.9998, 0.8368, 0.5822], ["C", 0.9998, 0.3355, 0.582], ["Si", 0.1667, 0.6677, 0.5411], ["Si", 0.3333, 0.0004, 0.5413], ["Si", 0.1665, 0.1668, 0.5412], ["Si", 0.3329, 0.5, 0.5409], ["Si", 0.4997, 0.8334, 0.5409], ["Si", 0.4998, 0.3331, 0.541], ["Si", 0.6662, 0.6666, 0.5408], ["Si", 0.8329, 0.0001, 0.5408], ["Si", 0.6663, 0.1668, 0.5409], ["Si", 0.8335, 0.5006, 0.5408], ["Si", 0.0003, 0.8341, 0.5411], ["Si", 0.0001, 0.3336, 0.5409], ["C", 0.1667, 0.5, 0.5273], ["C", 0.3333, 0.8333, 0.5273], ["C", 0.1667, 1.0, 0.5273], ["C", 0.3333, 0.3333, 0.5273], ["C", 0.5, 0.6667, 0.5273], ["C", 0.5, 0.1667, 0.5273], ["C", 0.6667, 0.5, 0.5273], ["C", 0.8333, 0.8333, 0.5273], ["C", 0.6667, 1.0, 0.5273], ["C", 0.8333, 0.3333, 0.5273], ["C", 0.0, 0.6667, 0.5273], ["C", 0.0, 0.1667, 0.5273], ["Si", 0.1667, 0.5, 0.4861], ["Si", 0.3333, 0.8333, 0.4861], ["Si", 0.1667, 1.0, 0.4861], ["Si", 0.3333, 0.3333, 0.4861], ["Si", 0.5, 0.6667, 0.4861], ["Si", 0.5, 0.1667, 0.4861], ["Si", 0.6667, 0.5, 0.4861], ["Si", 0.8333, 0.8333, 0.4861], ["Si", 0.6667, 1.0, 0.4861], ["Si", 0.8333, 0.3333, 0.4861], ["Si", 0.0, 0.6667, 0.4861], ["Si", 0.0, 0.1667, 0.4861], ["C", 0.1667, 0.6667, 0.4724], ["C", 0.3333, 0.0, 0.4724], ["C", 0.1667, 0.1667, 0.4724], ["C", 0.3333, 0.5, 0.4724], ["C", 0.5, 0.8333, 0.4724], ["C", 0.5, 0.3333, 0.4724], ["C", 0.6667, 0.6667, 0.4724], ["C", 0.8333, 0.0, 0.4724], ["C", 0.6667, 0.1667, 0.4724], ["C", 0.8333, 0.5, 0.4724], ["C", 0.0, 0.8333, 0.4724], ["C", 0.0, 0.3333, 0.4724], ["Si", 0.1667, 0.6667, 0.4314], ["Si", 0.3333, 0.0, 0.4314], ["Si", 0.1667, 0.1667, 0.4314], ["Si", 0.3333, 0.5, 0.4314], ["Si", 0.5, 0.8333, 0.4314], ["Si", 0.5, 0.3333, 0.4314], ["Si", 0.6667, 0.6667, 0.4314], ["Si", 0.8333, 0.0, 0.4314], ["Si", 0.6667, 0.1667, 0.4314], ["Si", 0.8333, 0.5, 0.4314], ["Si", 0.0, 0.8333, 0.4314], ["Si", 0.0, 0.3333, 0.4314], ["C", 1.0, 0.5, 0.4179], ["C", 0.1667, 0.8333, 0.4179], ["C", 0.0, 0.0, 0.4179], ["C", 0.1667, 0.3333, 0.4179], ["C", 0.3333, 0.6667, 0.4179], ["C", 0.3333, 0.1667, 0.4179], ["C", 0.5, 0.5, 0.4179], ["C", 0.6667, 0.8333, 0.4179], ["C", 0.5, 1.0, 0.4179], ["C", 0.6667, 0.3333, 0.4179], ["C", 0.8333, 0.6667, 0.4179], ["C", 0.8333, 0.1667, 0.4179], ["Si", 1.0, 0.5, 0.3767], ["Si", 0.1667, 0.8333, 0.3767], ["Si", 0.0, 0.0, 0.3767], ["Si", 0.1667, 0.3333, 0.3767], ["Si", 0.3333, 0.6667, 0.3767], ["Si", 0.3333, 0.1667, 0.3767], ["Si", 0.5, 0.5, 0.3767], ["Si", 0.6667, 0.8333, 0.3767], ["Si", 0.5, 1.0, 0.3767], ["Si", 0.6667, 0.3333, 0.3767], ["Si", 0.8333, 0.6667, 0.3767], ["Si", 0.8333, 0.1667, 0.3767], ["C", 0.1667, 0.6667, 0.363], ["C", 0.3333, 0.0, 0.363], ["C", 0.1667, 0.1667, 0.363], ["C", 0.3333, 0.5, 0.363], ["C", 0.5, 0.8333, 0.363], ["C", 0.5, 0.3333, 0.363], ["C", 0.6667, 0.6667, 0.363], ["C", 0.8333, 0.0, 0.363], ["C", 0.6667, 0.1667, 0.363], ["C", 0.8333, 0.5, 0.363], ["C", 0.0, 0.8333, 0.363], ["C", 0.0, 0.3333, 0.363], ["H", 0.1667, 0.6667, 0.3397], ["H", 0.3333, 0.0, 0.3397], ["H", 0.1667, 0.1667, 0.3397], ["H", 0.3333, 0.5, 0.3397], ["H", 0.5, 0.8333, 0.3397], ["H", 0.5, 0.3333, 0.3397], ["H", 0.6667, 0.6667, 0.3397], ["H", 0.8333, 0.0, 0.3397], ["H", 0.6667, 0.1667, 0.3397], ["H", 0.8333, 0.5, 0.3397], ["H", 0.0, 0.8333, 0.3397], ["H", 0.0, 0.3333, 0.3397], ["Si", 0.0045, 0.499, 0.002], ["Si", 0.1672, 0.8283, 0.0008], ["Si", 0.0004, 0.9953, 0.9997], ["Si", 0.1647, 0.329, 1.0], ["Si", 0.3365, 0.6655, 0.0001], ["Si", 0.3317, 0.1641, 0.9993], ["Si", 0.498, 0.4953, 0.0003], ["Si", 0.664, 0.8274, 0.9987], ["Si", 0.5018, 0.9979, 0.9992], ["Si", 0.6657, 0.3327, 0.0005], ["Si", 0.8318, 0.6647, 0.0015], ["Si", 0.8331, 0.1689, 0.9988], ["C", 0.17, 0.6649, 0.0144], ["C", 0.3344, 0.9981, 0.0126], ["C", 0.165, 0.1628, 0.0137], ["C", 0.3321, 0.4968, 0.0133], ["C", 0.5019, 0.8321, 0.0136], ["C", 0.4985, 0.3299, 0.0135], ["C", 0.6649, 0.6639, 0.0139], ["C", 0.8323, 0.9982, 0.0111], ["C", 0.666, 0.1655, 0.0133], ["C", 0.8348, 0.499, 0.0138], ["C", 0.0001, 0.8307, 0.0141], ["C", 0.9999, 0.3303, 0.0142], ["Si", 0.1676, 0.6664, 0.0551], ["Si", 0.3338, 0.9999, 0.0542], ["Si", 0.1662, 0.1658, 0.0546], ["Si", 0.3329, 0.4993, 0.0545], ["Si", 0.5005, 0.8331, 0.0545], ["Si", 0.4994, 0.3324, 0.0546], ["Si", 0.666, 0.6664, 0.0548], ["Si", 0.8329, 0.9998, 0.0538], ["Si", 0.6664, 0.1663, 0.0544], ["Si", 0.8335, 0.4998, 0.0549], ["Si", 0.0001, 0.8332, 0.0549], ["Si", 0.9998, 0.3323, 0.0548], ["C", 0.1667, 0.5, 0.0683], ["C", 0.3333, 0.8333, 0.0683], ["C", 0.1667, 1.0, 0.0683], ["C", 0.3333, 0.3333, 0.0683], ["C", 0.5, 0.6667, 0.0683], ["C", 0.5, 0.1667, 0.0683], ["C", 0.6667, 0.5, 0.0683], ["C", 0.8333, 0.8333, 0.0683], ["C", 0.6667, 1.0, 0.0683], ["C", 0.8333, 0.3333, 0.0683], ["C", 0.0, 0.6667, 0.0683], ["C", 0.0, 0.1667, 0.0683], ["Si", 0.1667, 0.5, 0.1094], ["Si", 0.3333, 0.8333, 0.1094], ["Si", 0.1667, 1.0, 0.1094], ["Si", 0.3333, 0.3333, 0.1094], ["Si", 0.5, 0.6667, 0.1094], ["Si", 0.5, 0.1667, 0.1094], ["Si", 0.6667, 0.5, 0.1094], ["Si", 0.8333, 0.8333, 0.1094], ["Si", 0.6667, 1.0, 0.1094], ["Si", 0.8333, 0.3333, 0.1094], ["Si", 0.0, 0.6667, 0.1094], ["Si", 0.0, 0.1667, 0.1094], ["C", 0.1667, 0.6667, 0.1231], ["C", 0.3333, 0.0, 0.1231], ["C", 0.1667, 0.1667, 0.1231], ["C", 0.3333, 0.5, 0.1231], ["C", 0.5, 0.8333, 0.1231], ["C", 0.5, 0.3333, 0.1231], ["C", 0.6667, 0.6667, 0.1231], ["C", 0.8333, 0.0, 0.1231], ["C", 0.6667, 0.1667, 0.1231], ["C", 0.8333, 0.5, 0.1231], ["C", 0.0, 0.8333, 0.1231], ["C", 0.0, 0.3333, 0.1231], ["Si", 0.1667, 0.6667, 0.1642], ["Si", 0.3333, 0.0, 0.1642], ["Si", 0.1667, 0.1667, 0.1642], ["Si", 0.3333, 0.5, 0.1642], ["Si", 0.5, 0.8333, 0.1642], ["Si", 0.5, 0.3333, 0.1642], ["Si", 0.6667, 0.6667, 0.1642], ["Si", 0.8333, 0.0, 0.1642], ["Si", 0.6667, 0.1667, 0.1642], ["Si", 0.8333, 0.5, 0.1642], ["Si", 0.0, 0.8333, 0.1642], ["Si", 0.0, 0.3333, 0.1642], ["C", 1.0, 0.5, 0.1777], ["C", 0.1667, 0.8333, 0.1777], ["C", 0.0, 0.0, 0.1777], ["C", 0.1667, 0.3333, 0.1777], ["C", 0.3333, 0.6667, 0.1777], ["C", 0.3333, 0.1667, 0.1777], ["C", 0.5, 0.5, 0.1777], ["C", 0.6667, 0.8333, 0.1777], ["C", 0.5, 1.0, 0.1777], ["C", 0.6667, 0.3333, 0.1777], ["C", 0.8333, 0.6667, 0.1777], ["C", 0.8333, 0.1667, 0.1777], ["Si", 1.0, 0.5, 0.2189], ["Si", 0.1667, 0.8333, 0.2189], ["Si", 0.0, 0.0, 0.2189], ["Si", 0.1667, 0.3333, 0.2189], ["Si", 0.3333, 0.6667, 0.2189], ["Si", 0.3333, 0.1667, 0.2189], ["Si", 0.5, 0.5, 0.2189], ["Si", 0.6667, 0.8333, 0.2189], ["Si", 0.5, 1.0, 0.2189], ["Si", 0.6667, 0.3333, 0.2189], ["Si", 0.8333, 0.6667, 0.2189], ["Si", 0.8333, 0.1667, 0.2189], ["C", 0.1667, 0.6667, 0.2326], ["C", 0.3333, 0.0, 0.2326], ["C", 0.1667, 0.1667, 0.2326], ["C", 0.3333, 0.5, 0.2326], ["C", 0.5, 0.8333, 0.2326], ["C", 0.5, 0.3333, 0.2326], ["C", 0.6667, 0.6667, 0.2326], ["C", 0.8333, 0.0, 0.2326], ["C", 0.6667, 0.1667, 0.2326], ["C", 0.8333, 0.5, 0.2326], ["C", 0.0, 0.8333, 0.2326], ["C", 0.0, 0.3333, 0.2326], ["H", 0.1667, 0.6667, 0.2558], ["H", 0.3333, 0.0, 0.2558], ["H", 0.1667, 0.1667, 0.2558], ["H", 0.3333, 0.5, 0.2558], ["H", 0.5, 0.8333, 0.2558], ["H", 0.5, 0.3333, 0.2558], ["H", 0.6667, 0.6667, 0.2558], ["H", 0.8333, 0.0, 0.2558], ["H", 0.6667, 0.1667, 0.2558], ["H", 0.8333, 0.5, 0.2558], ["H", 0.0, 0.8333, 0.2558], ["H", 0.0, 0.3333, 0.2558], ["Zn", 0.2131, 0.2119, 0.7666], ["Zr", 0.6868, 0.015, 0.7148], ["O", 0.6492, 0.8076, 0.9623], ["Zr", 0.8252, 0.823, 0.6595], ["O", 0.0078, 0.3497, 0.6808], ["Zr", 0.6471, 0.6243, 0.9363], ["O", 0.8222, 0.003, 0.6823], ["O", 0.0159, 0.0988, 0.7676], ["Zr", 0.3212, 0.8365, 0.7161], ["Zr", 0.2431, 0.0508, 0.8734], ["O", 0.495, 0.8275, 0.6924], ["O", 0.8459, 0.5196, 0.6905], ["O", 0.6541, 0.3616, 0.7399], ["O", 0.9382, 0.5978, 0.7991], ["O", 0.5803, 0.6415, 0.825], ["O", 0.9948, 0.8548, 0.6823], ["Zn", 0.0098, 0.7148, 0.7056], ["O", 0.665, 0.8301, 0.631], ["O", 0.1713, 0.6808, 0.6884], ["O", 0.6419, 0.4764, 0.9048], ["Zn", 0.3618, 0.5542, 0.7549], ["O", 0.6699, 0.6717, 0.6848], ["O", 0.3295, 0.4138, 0.7849], ["O", 0.2784, 0.2592, 0.9014], ["Zr", 0.01, 0.8054, 0.938], ["O", 0.1463, 0.8112, 0.7412], ["O", 0.3464, 0.6742, 0.9645], ["O", 0.8355, 0.7519, 0.9106], ["O", 0.4508, 0.1985, 0.8617], ["O", 0.7842, 0.2833, 0.9016], ["Zr", 0.9857, 0.4563, 0.8295], ["O", 0.8451, 0.6947, 0.7384], ["Zr", 0.7631, 0.6162, 0.8169], ["Zr", 0.8347, 0.3564, 0.9418], ["Zn", 0.4988, 0.8323, 0.6495], ["O", 0.012, 0.4958, 0.9662], ["O", 0.6763, 0.3453, 0.9647], ["O", 0.9662, 0.6025, 0.9198], ["O", 0.864, 0.8253, 0.7989], ["O", 0.185, 0.5052, 0.8491], ["Zn", 0.1879, 0.9862, 0.6609], ["O", 0.1419, 0.9786, 0.9131], ["O", 0.1676, 0.8457, 0.6322], ["O", 0.1633, 0.3408, 0.6321], ["O", 0.1108, 0.0793, 0.849], ["Zr", 0.0984, 0.6372, 0.7675], ["O", 0.1573, 0.3149, 0.9645], ["Zn", 0.4869, 0.6428, 0.6995], ["O", 0.6354, 0.9456, 0.8997], ["Zr", 0.6857, 0.5332, 0.7131], ["O", 0.827, 0.6728, 0.9655], ["O", 0.6639, 0.1807, 0.6918], ["O", 0.7186, 0.8898, 0.7448], ["O", 0.8305, 0.6734, 0.6307], ["Zr", 0.2413, 0.6985, 0.8747], ["O", 0.5101, 0.0011, 0.6314], ["O", 0.0074, 0.5091, 0.631], ["Zr", 0.8832, 0.8796, 0.7573], ["Zr", 0.1682, 0.5356, 0.6613], ["Zr", 0.6244, 0.7757, 0.8681], ["O", 0.3183, 0.1658, 0.964], ["O", 0.1689, 0.1739, 0.6765], ["Zr", 0.4821, 0.1763, 0.7163], ["O", 0.3623, 0.2008, 0.7488], ["O", 0.1688, 0.5528, 0.7995], ["O", 0.3194, 0.4951, 0.6805], ["O", 0.3545, 0.4092, 0.8538], ["O", 0.9996, 0.1729, 0.9064], ["O", 0.2973, 0.6789, 0.7466], ["O", 0.6783, 0.3418, 0.631], ["O", 0.9804, 0.0025, 0.6315], ["O", 0.8341, 0.1887, 0.7352], ["Zn", 0.1763, 0.5977, 0.9395], ["O", 0.8556, 0.2992, 0.7986], ["Zn", 0.4996, 0.3902, 0.7657], ["O", 0.5176, 0.5464, 0.7364], ["O", 0.5076, 0.3498, 0.6903], ["Zn", 0.9279, 0.9437, 0.8354], ["Zn", 0.5766, 0.3011, 0.8327], ["O", 0.5367, 0.678, 0.908], ["Zr", 0.167, 0.1676, 0.9391], ["O", 0.3268, 0.0085, 0.6937], ["Zn", 0.8728, 0.3563, 0.7091], ["Zr", 0.9936, 0.1741, 0.6611], ["Zr", 0.8424, 0.5859, 0.8845], ["Zn", 0.7835, 0.386, 0.7714], ["O", 0.9547, 0.2769, 0.8553], ["O", 0.4299, 0.7331, 0.8525], ["O", 0.0242, 0.6071, 0.8621], ["Zr", 0.503, 0.845, 0.9355], ["O", 0.5112, 0.989, 0.9636], ["O", 0.4873, 0.4881, 0.6306], ["O", 0.1754, 0.4956, 0.9039], ["O", 0.5037, 0.008, 0.735], ["O", 0.3291, 0.6674, 0.631], ["Zr", 0.1552, 0.3405, 0.8785], ["Zn", 0.4695, 0.367, 0.8839], ["Zr", 0.3608, 0.3415, 0.6603], ["O", 0.8334, 0.193, 0.9633], ["O", 0.0091, 0.9843, 0.9633], ["Zr", 0.82, 0.1287, 0.8858], ["O", 0.7766, 0.968, 0.8531], ["O", 0.3151, 0.7815, 0.9141], ["Zr", 0.3583, 0.541, 0.8234], ["O", 0.1557, 0.8101, 0.9656], ["O", 0.3329, 0.1751, 0.632], ["O", 0.9634, 0.4798, 0.7443], ["O", 0.504, 0.4957, 0.9649], ["O", 0.7659, 0.4558, 0.8459], ["Zn", 0.6591, 0.1729, 0.6504], ["O", 0.8357, 0.1723, 0.6313], ["Zn", 0.839, 0.5109, 0.6489], ["O", 0.8107, 0.7231, 0.8558], ["O", 0.6241, 0.4121, 0.7976], ["O", 0.2473, 0.8789, 0.8609], ["Zn", 0.9134, 0.2035, 0.7725]]}, "definitions": "The barrier for holes is the channel's valence edge less the insulator's, and that for electrons is the insulator's conduction edge less the channel's. By our own rule, the glass's valence edge passes over one filled level for every 20 anions, which in oxides usually puts it 0.2 to 0.7 eV under the highest, and with nitrogen can put it further. Its conduction edge passes over up to as many empty levels that are spread over fewer than ten atoms.", "run_times": ["r²SCAN and HSE06 on the channel's crystal (8 atoms): 8 s on 16 vCPUs (Intel Xeon).", "melt, quench and vibrations of the glass with PET-MAD, 6 runs (109 atoms): 2,096 to 2,521 s each on 4 vCPUs (AMD EPYC).", "r²SCAN relaxation of the glass in the DFT code, 6 runs (109 atoms): 171 to 1,187 s each on 16 vCPUs (AMD EPYC, Intel Xeon).", "levels of the glass in the DFT code, once with HSE06 and twice with dielectric-dependent PBE0, 6 runs (109 atoms): 314 to 492 s each on 16 vCPUs (AMD EPYC, Intel Xeon).", "melt and quench of the insulator on the channel with PET-MAD, 10 runs (284 atoms): 962 to 2,469 s each on 16 vCPUs (AMD EPYC).", "r²SCAN relaxation of the stack in the DFT code, 10 runs (380 atoms): 223 to 596 s each on 16 vCPUs (Intel Xeon)."]}